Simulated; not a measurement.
{"formula": "V4SiSb2", "space_group": "I4/mcm", "property": "magnetic ground state among collinear orders", "method": {"name": "r²SCAN", "program": "dft", "known_error": "On metals of V to Ni other than oxides and halides in our tests, it told rightly whether a magnet has a net moment or is an antiferromagnet in 82 of 96, made strong magnets' net moments 14% too large on average, and gave moments to 13 of 22 that have no magnetic order. Its competing phases and elements may have used one too. Put on one zero, their energies agreed within 0.13 meV per atom in nine of ten, but about one magnetic run in fifty ended in another state."}, "notes": ["The moments are spins alone, and a site's is that within a sphere whose radius is about 0.4 of its atom's shortest bond.", "The values with spin–orbit coupling rest on a further run, with no atom moved and the spins started along c. All the others leave it out.", "r²SCAN can give a metal moments that are too large, or that the real one lacks, and can choose the wrong order."], "caution": "Some of these results are doubtful; see the notes after them.", "values": {"magnetic_order": "antiferromagnetic", "kind_of_order_is_decided_in_this_method": true, "net_moment_μB_per_formula_unit": 0.0, "site_moments_μB": {"V": [1.49, -1.49]}, "with_spin_orbit": {"sizes_of_spin_moments_μB": {"V": 1.49}}, "without_it_on_the_same_k_points": {"sizes_of_spin_moments_μB": {"V": 1.49}}, "list_of_orders": [{"order": "the ground state's order (spins opposed in all of the V–V pairs at 2.85 Å and all at 2.96 Å)", "energy_meV_per_magnetic_atom": -119}, {"order": "spins opposed in none of the V–V pairs at 2.85 Å and all at 2.96 Å (0.3 μB on V)", "energy_meV_per_magnetic_atom": -1.5}, {"order": "spins opposed in all of the V–V pairs at 2.85 Å and none at 2.96 Å (0.4 μB on V)", "energy_meV_per_magnetic_atom": -1.0}, {"order": "parallel spins (0.2 μB on V)", "energy_meV_per_magnetic_atom": 0}]}, "structure": {"cell": {"a": 10.024, "c": 4.718}, "sites": [["V", "16k", 0.0801, 0.2062, 0], ["Si", "4a", 0, 0, 0.25], ["Sb", "8h", 0.1483, 0.6483, 0]], "relaxed_in": "r²SCAN", "starting_structure": "a calculated one from the Materials Project"}, "ground_state": {"method": "r²SCAN", "program": "dft", "energy_above_hull_meV_per_atom": 8}, "notes_on_the_results": {"notes": ["By their coarse meshes of k-points, the list's energies can be several meV off.", "Spins are opposed in all of the V–V pairs at 2.85 Å and in all at 2.96 Å.", "This is the lowest state found from 39 collinear starts. The list's distances and energies, per V, are from rougher runs with fewer k-points, on one structure close to the final one. With the two compared states relaxed and with the full k-points, this state lies 89 meV per V below the state without moments."]}}